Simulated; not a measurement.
{"formula": "BaCa2RuO5", "space_group": "Immm", "property": "relaxed structure and formation energy", "method": {"name": "r²SCAN", "program": "dft", "known_error": "On oxides and halides in our tests, it missed measured formation enthalpies by 0.07 eV per atom and volumes by 1% on average. Its competing phases and elements may have used one too. Put on one zero, their energies agreed within 0.13 meV per atom in nine of ten, but about one magnetic run in fifty ended in another state."}, "notes": ["A learned potential took the relaxation's first steps, and DFT finished it. No distortion of lower symmetry was looked for, except any that an order of spins or orbitals brings, so the crystal may be unstable against one.", "The hull is built from a list of measured and predicted phases of these elements, in the same method. Most of those were relaxed by a learned potential and then loosely by DFT, which in a few left the potential's cell as it was.", "In our tests the cohesive energies of 22 transition metals missed by 0.4 eV per atom on average, and a compound carries its elements' errors in proportion.", "The states at the Fermi level are averaged over about 0.1 eV.", "A label such as O1 counts that element's sites, in the structure's order.", "The formation energy is relative to bcc Ba, fcc Ca, hcp Ru and O₂ molecules.", "Our list of phases has no other structure of this formula, so none was compared.", "Without a U, r²SCAN can turn an insulating oxide or halide with moments into a metal.", "The calculation leaves out spin–orbit coupling, which is strong on Ru, and can change or remove the moments, and with them the order and any gap.", "r²SCAN can give a metal moments that are too large, or that the real one lacks, and can choose the wrong order."], "structure": {"cell": {"a": 3.872, "b": 5.803, "c": 11.128}, "sites": [["Ba", "2a", 0, 0, 0], ["Ca", "4j", 0.5, 0, 0.2878], ["Ru", "2c", 0.5, 0.5, 0], ["O", "2d", 0.5, 0, 0.5], ["O", "8l", 0, 0.2356, 0.3661]], "relaxed_in": "r²SCAN", "before_relaxation": {"source": "a calculated one, made by putting other elements into a structure from the Materials Project or the Crystallography Open Database and relaxing it with the learned potential PET-OMat", "space_group": "Immm", "cell": {"a": 3.818, "b": 5.879, "c": 11.383}, "sites": [["Ba", "2a", 0, 0, 0], ["Ca", "4j", 0.5, 0, 0.2854], ["Ru", "2c", 0.5, 0.5, 0], ["O", "2d", 0.5, 0, 0.5], ["O", "8l", 0, 0.235, 0.3654]]}}, "values": {"formation_energy_eV_per_atom": -2.547, "energy_above_hull_meV_per_atom": 39, "cohesive_energy_eV_per_atom": 5.51, "band_gap_eV": 0.0, "states_at_fermi_level_per_eV_per_atom": 0.1, "unenhanced_sommerfeld_coefficient_mJ_per_K2_per_mol_of_atoms": 0.23, "density_g_per_cm3": 5.29, "volume_Å3_per_atom": 13.89, "magnetic_order": "antiferromagnetic", "kind_of_order_is_decided_in_this_method": true, "net_moment_μB_per_formula_unit": 0.0, "dimensions_of_bonding": 3, "is_polar": false, "nearest_neighbours_Å": {"Ru–O": 1.94, "Ca–O": 2.3, "Ba–O": 2.88}, "neighbours": {"Ba": "10 O (8 at 2.88 and 2 at 2.90 Å)", "Ca": "7 O (2 at 2.30, 1 at 2.36 and 4 at 2.52 Å)", "Ru": "6 O (2 at 1.94 and 4 at 2.02 Å) [RuO₆ octahedron, angles 85 to 95°]", "O1": "2 Ru at 1.94 Å (180° apart), 2 Ca at 2.36 Å and 2 Ba at 2.90 Å", "O2": "1 Ru at 2.02 Å, 3 Ca (1 at 2.30 and 2 at 2.52 Å) and 2 Ba at 2.88 Å"}, "shortest_distances_of_other_pairs_Å": {"Ca–Ru": 3.05, "Ba–Ru": 3.49, "Ca–Ca": 3.59, "Ba–Ca": 3.74, "Ba–Ba": 3.87, "Ru–Ru": 3.87}, "lowest_mixture_of_other_formulas": [{"formula": "Ba3CaRu2O9", "space_group": "P6_3/mmc", "share_of_atoms": 0.556, "formation_energy_eV_per_atom": -2.377, "structure_is_from": "the Materials Project"}, {"formula": "CaO", "space_group": "Fm-3m", "share_of_atoms": 0.333, "formation_energy_eV_per_atom": -3.219, "structure_is_from": "the Materials Project"}, {"formula": "CaRuO3", "space_group": "Pnma", "share_of_atoms": 0.093, "formation_energy_eV_per_atom": -2.075, "structure_is_from": "the Materials Project"}, {"formula": "Ru", "share_of_atoms": 0.018}], "energy_above_that_mixture_meV_per_atom": 39}, "notes_on_the_results": {"notes": ["Through its 10 O, Ba shares faces with 2 Ba, 4 Ca and 4 Ru, edges with 4 Ca, and corners with 2 Ba and 8 Ca. Through its 7 O, Ca shares faces with 2 Ba and 2 Ru, edges with 2 Ba and 6 Ca, and corners with 4 Ba, 1 Ca and 2 Ru. Through its 6 O, Ru shares faces with 4 Ba and 4 Ca, and corners with 4 Ca and 2 Ru (Ru–O–Ru 180°).", "Its electrons could fill whole bands, but these overlap the next by at least 1.05 eV."]}, "run_times": {"relaxation_and_ground_state": ["The learned potential PET-MAD, first guess at the structure, which DFT may not use (9 atoms): 13 s on 4 vCPUs (Intel Xeon).", "r²SCAN single point, 8 runs: from 9 s (9 atoms, 192 k-points, light settings) to 22 s (18 atoms, 96 k-points, spin-polarised, light settings) on 4 vCPUs (AMD EPYC), summing to 2.1 min.", "r²SCAN single point, 12 runs (spin-polarised): from 13 s (18 atoms, 144 k-points, light settings) to 43 s (36 atoms, 100 k-points) on 16 vCPUs (AMD EPYC), summing to 4.4 min.", "r²SCAN relaxation, 5 runs (spin-polarised): from 19 s (9 atoms, 320 k-points, 8 steps) to 52 s (18 atoms, 180 k-points, 10 steps) on 16 vCPUs (AMD EPYC), summing to 3.2 min.", "r²SCAN single point with band energies (18 atoms, 432 k-points, bands at 282 k-points, spin-polarised): 55 s on 16 vCPUs (AMD EPYC).", "Together these used 2.4 vCPU-hours."]}}